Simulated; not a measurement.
{"material": "amorphous SiO₂/largely crystalline HfO₂ with an oxide layer of 75% Tc and 25% Na", "family": "dipole layers between amorphous silica and largely crystalline hafnia", "design": {"dopant": "Na", "codopant": "Tc", "share": 75}, "added_cations_1e14_per_cm2": {"Na": 1.81, "Tc": 5.44}, "method": "Learned potentials made this structure. NEP89 quenched the two films, and PET-MAD relaxed them, and then, with every mass set to 25 u, melted the middle of the stack at 5000 K, held it at 3200 K for 4.5 ps, cooled it to 1400 K in 9 ps and then to 100 K, and relaxed it. r²SCAN at 500 eV (PAW, Γ point, dipole correction) then relaxed it for up to 12 steps, towards 0.12 eV/Å. Atoms tagged 0 stayed where the potentials put them, and those tagged 2 moved as one body. The undoped stacks' and crystalline oxides' values were calculated beforehand in the DFT code, with the same PAW files. A threshold shift is the vacuum step of a blank, which is the same stack with a layer of HfO₂, less this stack's. In trials with Tc alone, no chain of bonds joined the silica to the hafnia in 8 of 11 cells. The shift of such a cell is that of two separate faces with the oxide between them, and not of a bonded gate stack.", "check_against_measurements": "This method missed its check: for six elements, differences between mean shifts were 0.32 V off, where 0.25 was allowed and predicting no change gives 0.44. That supports a large change's direction, and not its size. The other quantities are unchecked. No measured shift was compared for Na. No measured shift was compared for Tc.", "limits": "There is no silicon channel, gate metal or fixed charge, and the layer was put at the interface by hand. The potentials have no explicit long-range electrostatics. PET-MAD's energies favour large dipoles more than r²SCAN's do, so it probably exaggerates differences between layers. The slab's free faces can set its gap. The melt's height is fixed by an assumed volume for each oxide, which the added thickness mostly repeats.", "note": "This is one small glass. Its step scatters from glass to glass by 0.6 to 1.2 V, depending on the layer, so only the mean of many is a prediction. A state's shares are as the DFT code divides it among the atoms, and another division would give other shares.", "zero_of_the_shifts": "The blank only adds HfO₂ to HfO₂, which should shift nothing, yet its vacuum step lies 0.26 ± 0.05 V from that of the stack with no layer, for an unknown cause. So the zero of these shifts is unsure by about that much, and those from the blank were mostly more negative than the measured ones.", "r2SCAN": {"vacuum_step_hafnia_less_silica_eV": -0.832, "slab_gap_eV": 0.435, "highest_filled_state_shares": {"O": 0.92, "Si": 0.05, "Hf": 0.0, "Na": 0.01, "Tc": 0.02}, "lowest_empty_state_shares": {"O": 0.49, "Si": 0.0, "Hf": 0.02, "Na": 0.0, "Tc": 0.49}, "threshold_shift_V": -0.314, "largest_force_left_eV_per_angstrom": 0.395, "dopants": {"Na": {"effective_coordination_number": 5.08, "oxygen_bond_angstrom": 2.439, "share_of_its_oxygens_on_Si": 0.09, "share_of_its_oxygens_on_Hf": 0.82}, "Tc": {"effective_coordination_number": 3.96, "oxygen_bond_angstrom": 1.73, "share_of_its_oxygens_on_Si": 0.12, "share_of_its_oxygens_on_Hf": 0.44}}, "Si_O_Si_bridges": 46, "oxygens_on_one_Si": 4, "O_O_bonds": 0}, "structure_from_the_learned_potentials": {"cell_angstrom": [10.5, 10.5, 31.0], "elements": "O O O O O O O O O Si O O Si Si O Si Si Si O O O O O O O Si O O O O O Si O O O O O O O O O O Si Si Si O Si O O O Si O O O Si Si O O Si Si Si O Si O Si Si O O Si O Si Si O Hf O O Hf Hf Hf O O Hf Hf O O O O Hf O O O O Hf Hf Hf Hf Hf O O O O Hf Hf O O O Hf O Hf O O O Hf Hf O O Hf O O Hf O Hf O O O Hf Hf O O O O O O Hf O O O O O O O O O O O O O O O O O Na O O Tc O O O Tc Na Tc O Tc O O Tc O O O O O O O Tc", "tags": "011011101101010001010010001001110010000111001101111111010001000001001111211122121221111211221111112221122222122211212222221212211111221222121111111111111111111111111111111111", "positions_angstrom": [[2.528, 2.356, 7.651], [2.462, 8.3, 10.744], [9.334, 0.283, 10.338], [9.384, 2.866, 5.378], [2.491, 2.851, 12.185], [0.043, 4.045, 11.849], [2.79, 1.466, 15.334], [5.701, 1.542, 8.036], [4.336, 2.317, 10.256], [1.427, 7.456, 9.822], [9.777, 0.232, 5.648], [1.213, 6.019, 10.505], [1.121, 2.605, 8.425], [9.645, 0.566, 13.293], [4.651, 5.591, 5.108], [5.046, 5.304, 8.262], [5.757, 1.38, 6.423], [10.304, 9.796, 9.456], [10.267, 6.33, 7.464], [6.787, 10.242, 11.131], [6.161, 8.542, 7.766], [0.676, 4.146, 8.268], [3.513, 6.971, 14.16], [8.3, 8.687, 6.096], [2.06, 7.514, 8.249], [2.782, 2.344, 6.032], [2.998, 0.397, 11.133], [6.246, 7.569, 5.323], [6.214, 5.723, 7.231], [10.479, 8.247, 9.956], [1.401, 10.19, 9.247], [10.295, 5.474, 11.144], [2.756, 3.814, 5.344], [6.211, 10.37, 5.949], [7.106, 2.06, 10.19], [10.495, 1.789, 7.583], [9.468, 9.701, 8.102], [2.093, 6.323, 5.939], [4.251, 1.66, 5.81], [4.146, 9.388, 9.194], [1.54, 2.272, 9.936], [6.201, 7.953, 10.327], [6.706, 8.83, 6.269], [8.045, 3.649, 5.964], [2.792, 9.733, 10.051], [8.362, 1.193, 12.502], [3.29, 5.213, 5.927], [7.578, 8.101, 12.574], [0.383, 1.513, 12.905], [4.605, 6.676, 8.998], [2.864, 2.004, 10.872], [5.688, 4.074, 9.094], [9.781, 9.404, 13.072], [9.752, 6.661, 12.196], [1.117, 7.121, 6.978], [7.919, 0.874, 10.972], [1.428, 1.684, 5.383], [7.371, 4.934, 5.136], [9.78, 4.975, 8.23], [0.979, 3.09, 12.881], [6.162, 5.963, 5.625], [6.855, 2.518, 5.988], [9.676, 9.382, 6.531], [8.59, 4.231, 7.404], [10.389, 1.69, 5.952], [5.243, 8.169, 9.038], [3.717, 4.89, 7.457], [0.492, 8.458, 6.286], [6.443, 8.777, 11.664], [9.35, 5.277, 9.794], [5.706, 2.469, 9.392], [9.106, 7.882, 13.072], [3.534, 9.131, 25.892], [4.317, 6.404, 18.261], [1.928, 9.658, 20.454], [2.928, 7.71, 18.602], [1.785, 2.73, 25.462], [1.786, 7.979, 25.459], [7.026, 8.267, 19.444], [7.037, 6.69, 25.828], [0.061, 2.875, 21.551], [3.534, 5.315, 24.361], [5.285, 7.978, 25.46], [0.512, 6.149, 17.712], [2.672, 2.944, 21.272], [4.584, 9.238, 15.291], [7.318, 8.039, 21.517], [0.039, 0.066, 24.361], [5.359, 1.493, 16.272], [3.007, 5.367, 16.96], [0.033, 3.881, 25.885], [5.284, 9.446, 24.072], [1.737, 4.801, 21.336], [4.21, 3.004, 19.782], [5.164, 6.598, 21.786], [1.895, 1.059, 21.424], [7.172, 4.984, 18.627], [8.754, 1.346, 20.55], [0.036, 6.691, 25.828], [3.536, 1.441, 25.834], [1.786, 4.195, 24.07], [8.837, 9.792, 21.526], [3.798, 9.31, 19.39], [8.787, 9.45, 24.068], [1.787, 1.468, 23.88], [8.788, 6.72, 23.874], [8.785, 2.728, 25.454], [0.036, 9.133, 25.886], [5.296, 0.677, 21.611], [7.032, 3.879, 25.881], [5.282, 1.466, 23.874], [7.036, 1.44, 25.825], [8.766, 6.489, 21.661], [1.682, 8.205, 21.772], [5.285, 6.718, 23.876], [10.414, 5.325, 22.225], [5.283, 2.729, 25.455], [8.784, 4.198, 24.067], [8.791, 1.47, 23.872], [0.035, 5.314, 24.36], [1.788, 6.717, 23.876], [7.035, 0.063, 24.359], [9.32, 1.812, 17.686], [3.535, 3.882, 25.887], [7.48, 10.445, 16.921], [7.034, 5.315, 24.359], [3.535, 0.064, 24.365], [0.759, 1.51, 19.459], [5.602, 2.531, 21.166], [3.881, 8.063, 21.366], [3.622, 5.39, 22.206], [3.463, 0.175, 22.345], [1.788, 9.443, 24.068], [8.786, 7.981, 25.456], [7.142, 0.172, 22.292], [3.535, 6.69, 25.831], [0.036, 1.44, 25.831], [5.283, 4.196, 24.065], [6.419, 6.744, 14.883], [7.036, 9.131, 25.885], [3.746, 0.992, 20.005], [3.193, 4.876, 19.392], [9.31, 0.784, 14.892], [0.918, 3.629, 16.988], [5.316, 8.243, 18.336], [1.592, 6.664, 20.719], [7.061, 5.452, 22.236], [7.781, 7.906, 17.167], [10.096, 9.725, 17.116], [3.437, 10.318, 17.564], [8.355, 5.232, 16.575], [7.652, 2.896, 22.206], [2.454, 9.432, 13.639], [0.853, 4.178, 19.551], [3.883, 8.607, 13.901], [10.057, 8.12, 21.807], [5.698, 9.781, 20.196], [5.041, 8.839, 12.498], [9.057, 0.457, 16.675], [2.925, 4.803, 14.72], [3.747, 1.312, 16.708], [0.155, 0.126, 22.199], [7.745, 6.732, 15.919], [3.373, 2.611, 17.833], [5.851, 3.605, 18.783], [9.918, 2.5, 19.979], [8.545, 9.484, 19.622], [5.68, 6.141, 19.87], [6.106, 5.935, 17.253], [8.251, 6.446, 19.66], [1.122, 3.805, 14.25], [8.991, 7.353, 14.652], [8.793, 3.744, 19.4], [1.542, 4.856, 17.927]]}, "structure_after_r2SCAN": {"cell_angstrom": [10.5, 10.5, 31.0], "elements": "O O O O O O O O O Si O O Si Si O Si Si Si O O O O O O O Si O O O O O Si O O O O O O O O O O Si Si Si O Si O O O Si O O O Si Si O O Si Si Si O Si O Si Si O O Si O Si Si O Hf O O Hf Hf Hf O O Hf Hf O O O O Hf O O O O Hf Hf Hf Hf Hf O O O O Hf Hf O O O Hf O Hf O O O Hf Hf O O Hf O O Hf O Hf O O O Hf Hf O O O O O O Hf O O O O O O O O O O O O O O O O O Na O O Tc O O O Tc Na Tc O Tc O O Tc O O O O O O O Tc", "tags": "011011101101010001010010001001110010000111001101111111010001000001001111211122121221111211221111112221122222122211212222221212211111221222121111111111111111111111111111111111", "positions_angstrom": [[2.528, 2.356, 7.651], [2.471, 8.308, 10.75], [9.336, 0.282, 10.306], [9.384, 2.866, 5.378], [2.577, 2.923, 12.149], [0.1, 4.029, 11.735], [2.87, 1.482, 15.062], [5.701, 1.542, 8.036], [4.364, 2.286, 10.243], [1.457, 7.463, 9.807], [9.777, 0.232, 5.648], [1.282, 5.987, 10.396], [1.121, 2.605, 8.425], [9.776, 0.619, 13.172], [4.651, 5.591, 5.108], [5.046, 5.304, 8.262], [5.757, 1.38, 6.423], [10.316, 9.792, 9.448], [10.267, 6.33, 7.464], [6.797, 10.284, 11.193], [6.161, 8.542, 7.766], [0.676, 4.146, 8.268], [3.884, 6.281, 13.475], [8.3, 8.687, 6.096], [2.06, 7.514, 8.249], [2.782, 2.344, 6.032], [2.992, 0.401, 11.158], [6.246, 7.569, 5.323], [6.214, 5.723, 7.231], [10.503, 8.245, 9.943], [1.411, 10.192, 9.244], [10.377, 5.47, 11.07], [2.756, 3.814, 5.344], [6.211, 10.37, 5.949], [7.127, 2.073, 10.168], [10.495, 1.789, 7.583], [9.468, 9.701, 8.102], [2.093, 6.323, 5.939], [4.251, 1.66, 5.81], [4.143, 9.398, 9.198], [1.561, 2.266, 9.93], [6.17, 8.006, 10.364], [6.706, 8.83, 6.269], [8.045, 3.649, 5.964], [2.796, 9.746, 10.064], [8.452, 1.25, 12.455], [3.29, 5.213, 5.927], [7.852, 8.149, 12.408], [0.501, 1.566, 12.787], [4.625, 6.68, 9.008], [2.891, 2.008, 10.864], [5.686, 4.074, 9.091], [10.005, 9.498, 12.884], [9.957, 6.682, 12.103], [1.117, 7.121, 6.978], [7.942, 0.897, 10.959], [1.428, 1.684, 5.383], [7.371, 4.934, 5.136], [9.78, 4.975, 8.23], [1.038, 3.151, 12.804], [6.162, 5.963, 5.625], [6.855, 2.518, 5.988], [9.676, 9.382, 6.531], [8.59, 4.231, 7.404], [10.389, 1.69, 5.952], [5.245, 8.183, 9.047], [3.717, 4.89, 7.457], [0.492, 8.458, 6.286], [6.574, 8.782, 11.694], [9.356, 5.291, 9.78], [5.723, 2.47, 9.383], [9.375, 7.964, 12.915], [4.067, 9.32, 25.503], [4.799, 6.595, 17.808], [2.445, 9.793, 20.123], [3.418, 7.842, 18.276], [2.318, 2.919, 25.073], [2.319, 8.168, 25.07], [7.568, 8.484, 19.085], [7.57, 6.879, 25.439], [0.643, 2.992, 21.237], [4.067, 5.504, 23.972], [5.818, 8.167, 25.071], [0.99, 6.262, 17.348], [3.229, 3.095, 20.837], [4.658, 7.946, 15.516], [7.85, 8.216, 21.158], [0.572, 0.254, 23.972], [5.552, 1.093, 15.374], [3.48, 5.536, 16.517], [0.566, 4.07, 25.496], [5.817, 9.634, 23.683], [2.269, 4.938, 20.981], [4.747, 3.096, 19.31], [5.707, 6.738, 21.386], [2.418, 1.221, 21.027], [7.687, 5.117, 18.323], [9.327, 1.506, 20.166], [0.569, 6.88, 25.439], [4.07, 1.63, 25.445], [2.319, 4.383, 23.681], [9.38, 9.964, 21.194], [4.309, 9.427, 19.093], [9.321, 9.638, 23.679], [2.32, 1.657, 23.491], [9.322, 6.909, 23.485], [9.318, 2.917, 25.066], [0.569, 9.321, 25.497], [5.837, 0.857, 21.237], [7.566, 4.068, 25.492], [5.815, 1.655, 23.485], [7.57, 1.628, 25.436], [9.301, 6.66, 21.273], [2.2, 8.331, 21.436], [5.818, 6.906, 23.488], [10.939, 5.48, 21.837], [5.817, 2.918, 25.066], [9.318, 4.386, 23.678], [9.324, 1.658, 23.483], [0.568, 5.503, 23.971], [2.321, 6.905, 23.488], [7.569, 0.252, 23.97], [9.845, 2.128, 17.391], [4.068, 4.071, 25.499], [7.9, 10.726, 17.067], [7.567, 5.503, 23.971], [4.068, 0.253, 23.976], [1.326, 1.709, 19.091], [6.097, 2.7, 20.742], [4.435, 8.221, 20.971], [4.158, 5.551, 21.821], [4.003, 0.352, 21.954], [2.321, 9.632, 23.679], [9.32, 8.17, 25.067], [7.679, 0.38, 21.906], [4.068, 6.878, 25.443], [0.569, 1.629, 25.443], [5.816, 4.385, 23.676], [6.938, 6.687, 14.505], [7.569, 9.319, 25.496], [4.261, 1.116, 19.572], [3.718, 4.97, 18.902], [9.432, 0.81, 14.778], [1.516, 3.701, 16.694], [5.827, 8.39, 18.024], [2.162, 6.798, 20.372], [7.593, 5.621, 21.842], [8.142, 8.11, 16.796], [10.54, 9.989, 16.981], [3.794, 10.345, 17.176], [8.881, 5.373, 16.397], [8.151, 3.11, 21.774], [2.696, 8.726, 13.818], [1.344, 4.366, 19.212], [4.145, 7.899, 13.903], [10.6, 8.279, 21.444], [6.238, 9.968, 19.831], [5.325, 8.735, 12.771], [9.437, 0.672, 16.584], [3.222, 4.283, 14.512], [4.09, 1.242, 16.198], [0.683, 0.312, 21.825], [8.136, 6.792, 15.692], [4.136, 2.631, 17.26], [6.422, 3.688, 18.358], [10.48, 2.689, 19.661], [9.118, 9.652, 19.299], [6.152, 6.225, 19.468], [6.622, 6.063, 16.877], [8.741, 6.648, 19.298], [1.132, 3.891, 14.159], [9.404, 7.484, 14.492], [9.282, 3.952, 19.243], [2.07, 5.01, 17.564]]}, "run_times": ["melt and quench of 2 cells with the learned potential PET-MAD, 64 runs (174 atoms): 2,402 to 5,936 s each on 4 vCPUs (AMD EPYC, Intel Xeon).", "r²SCAN relaxation, 128 runs (174 atoms): 200 to 1,229 s each on 16 vCPUs (AMD EPYC, Intel Xeon).", "HSE06 single point, 3 runs (174 atoms): 1,116 to 1,695 s each on 16 vCPUs (Intel Xeon)."]}